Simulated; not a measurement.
{"formula": "Sc2TiO5", "space_group": "Cmc2_1", "property": "relaxed structure and formation energy", "method": {"name": "r²SCAN", "program": "dft", "known_error": "On oxides and halides in our tests, it missed measured formation enthalpies by 0.07 eV per atom and volumes by 1% on average. Its competing phases and elements may have used any of our builds. Put on one zero, their energies agreed within 0.13 meV per atom in nine of ten, but about one magnetic run in fifty ended in another state."}, "notes": ["A learned potential took the relaxation's first steps, and DFT finished it. No distortion of lower symmetry was looked for, except any that an order of spins or orbitals brings, so the crystal may be unstable against one.", "The hull is built from a list of measured and predicted phases of these elements, in the same method. Most of those were relaxed by a learned potential and then loosely by DFT, which in a few left the potential's cell as it was.", "In our tests the cohesive energies of 22 transition metals missed by 0.4 eV per atom on average, and a compound carries its elements' errors in proportion.", "A label such as Sc1 counts that element's sites, in the structure's order.", "The formation energy is relative to hcp Sc (ferromagnetic in r²SCAN, unlike the real metal; the moments lower that metal by about 40 meV per Sc atom), ω-Ti (lower in r²SCAN than its usual form) and O₂ molecules.", "Our list of phases has no other structure of this formula, so none was compared.", "The relaxed crystal is itself among the listed phases, one from the Materials Project.", "In a wide-gap oxide of Ti, V, Nb, Ta, Mo or W, the gap in r²SCAN is typically 0 to 15% below the measured edge of absorption, by our tests."], "structure": {"cell": {"a": 3.844, "b": 10.14, "c": 10.243}, "sites": [["Sc", "4a", 0, 0.1372, 0], ["Sc", "4a", 0, 0.1943, 0.3129], ["Ti", "4a", 0, 0.1331, 0.6226], ["O", "4a", 0, 0.037, 0.1824], ["O", "4a", 0, 0.054, 0.4551], ["O", "4a", 0, 0.2289, 0.805], ["O", "4a", 0, 0.3008, 0.4958], ["O", "4a", 0, 0.3148, 0.1332]], "relaxed_in": "r²SCAN", "before_relaxation": {"source": "a calculated one from the Materials Project", "space_group": "Cmc2_1", "cell": {"a": 3.854, "b": 10.163, "c": 10.261}, "sites": [["Sc", "4a", 0, 0.1372, 0], ["Sc", "4a", 0, 0.1941, 0.3126], ["Ti", "4a", 0, 0.1337, 0.6226], ["O", "4a", 0, 0.0371, 0.1824], ["O", "4a", 0, 0.054, 0.4548], ["O", "4a", 0, 0.2285, 0.8046], ["O", "4a", 0, 0.3004, 0.4962], ["O", "4a", 0, 0.3149, 0.1329]]}}, "values": {"formation_energy_eV_per_atom": -3.663, "energy_above_hull_meV_per_atom": 0, "cohesive_energy_eV_per_atom": 7.03, "band_gap_eV": 3.72, "gap_is_direct": false, "least_direct_gap_eV": 3.75, "density_g_per_cm3": 3.62, "volume_Å3_per_atom": 12.48, "magnetic_order": "none", "dimensions_of_bonding": 3, "is_polar": true, "nearest_neighbours_Å": {"Ti–O": 1.83, "Sc–O": 1.99}, "neighbours": {"Sc1 and Sc2": "6 O at 1.99 to 2.26 Å", "Ti": "6 O at 1.83 to 2.14 Å [TiO₆ octahedron, uneven bonds, angles 78 to 103°]", "O1 and O2": "1 Ti at 1.83 to 1.89 Å and 2 Sc at 1.99 to 2.13 Å", "O3": "3 Sc (2 at 2.08 and 1 at 2.20 Å) and 1 Ti at 2.11 Å", "O4": "3 Sc (2 at 2.02 and 1 at 2.16 Å) and 1 Ti at 2.14 Å", "O5": "2 Ti at 2.00 Å (149° apart) and 2 Sc at 2.21 and 2.26 Å"}, "shortest_distances_of_other_pairs_Å": {"Sc–Ti": 3.02, "Sc–Sc": 3.21, "Ti–Ti": 3.84}, "lowest_mixture_of_other_formulas": [{"formula": "Sc2O3", "space_group": "Ia-3", "share_of_atoms": 0.625, "formation_energy_eV_per_atom": -3.857, "structure_is_from": "the Materials Project"}, {"formula": "TiO2", "space_group": "I4_1/amd", "share_of_atoms": 0.375, "formation_energy_eV_per_atom": -3.326, "structure_is_from": "the Materials Project"}], "energy_above_that_mixture_meV_per_atom": -5}, "notes_on_the_results": {"notes": ["Through its 6 O, each Sc shares edges with 3 Sc and 3 Ti, and corners with 3 Sc (Sc–O–Sc 136 to 148°) and 1 Ti. Through its 6 O, Ti shares edges with 6 Sc, and corners with 2 Sc and 2 Ti (Ti–O–Ti 149°).", "The TiO₂ in the mixture lies 14 meV per atom below its usual form, which is in space group P4_2/mnm (COD 9001681).", "No moments survive from a start with parallel spins.", "The band gap is indirect, from Γ to a point near k = (0, 0.67, 0). The least direct gap lies at a point near k = (0, 0.22, 0). Here k is in the reciprocal axes of the conventional cell."]}, "run_times": {"relaxation_and_ground_state": ["The learned potential PET-MAD, first guess at the structure, which DFT may not use (16 atoms): 15 s on 4 vCPUs (AMD EPYC).", "r²SCAN single point, 2 runs (16 atoms): 12 s (48 k-points, spin-polarised) and 37 s (192 k-points) on 4 vCPUs (Intel Xeon).", "r²SCAN relaxation (16 atoms, 48 k-points, 5 steps): 14 s on 4 vCPUs (Intel Xeon 6975P-C).", "r²SCAN single point with band energies (16 atoms, 48 k-points, bands at 82 k-points): 7 s on 16 vCPUs (AMD EPYC).", "r²SCAN single point with band energies, 2 runs (16 atoms, 48 k-points): 9 s (bands at 17 k-points) and 11 s (bands at 7 k-points) on 4 vCPUs.", "Together these used 8.4 vCPU-minutes."]}}